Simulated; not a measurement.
{"formula": "Cs6OCl4", "space_group": "R-3c", "property": "orbital make-up of the electronic states", "method": {"name": "r²SCAN+rVV10, with Löwdin's projections of the states", "program": "our DFT code", "known_error": "In our tests on 61 crystals, our DFT code and VASP agreed within 0.05 eV on a centre and 1 point on a share nine times in ten, but another choice of orbitals often changes a share by 10 to 60% of itself, and typically moves a centre by 0.1 eV, or by 0.3 for an early metal's d and 0.7 for a metal's p."}, "notes": ["Our DFT code projects the states on free atoms' orbitals, made orthogonal by Löwdin's method, and our own script averages over energy, so counts and shares are approximate.", "A shell's centre is the mean energy of the middle 80% of its filled states, over all its element's atoms, and its marks are the means around their 10% and 90% points. Its count includes its share of the bonds, so a formally empty shell has one too.", "What a shell has below the lowest energy that is counted, as in the 2s bands of N, O and F, is left out, so its count can be short.", "Energies are from the valence-band top, and states are counted down to −12 eV, or −17 for Cs 5p. A shell may have gaps between its marks, so its centre is a mean and needn't be a level. Weight in a distant band can pull a mark far out, and the centre too.", "The shares of the highest filled and the lowest empty state are means over any states that are degenerate with them. Those within 0.3 eV can differ, since a flatter band nearby can outweigh that state.", "The empty d shell of Cs isn't projected on, so the other atoms' shares take in part of that weight.", "These states are calculated without spin–orbit coupling, which would split Cs 5p.", "The remaining notes are on the crystal's structure and ground state.", "The gap in r²SCAN+rVV10 is typically 20 to 30% too narrow, by our tests."], "caution": "Some of these results are doubtful; see the notes after them.", "values": {"filled_shells": {"Cs 5p": {"electrons_per_atom": 6.0, "centre_eV": -8.64, "lower_mark_eV": -9.1, "upper_mark_eV": -8.2}, "O 2p": {"electrons_per_atom": 5.5, "centre_eV": -0.06, "lower_mark_eV": -0.5, "upper_mark_eV": 0.0}, "Cl 3p": {"electrons_per_atom": 5.8, "centre_eV": -3.3, "lower_mark_eV": -3.5, "upper_mark_eV": -3.1}}, "shares_within_0.3_eV_of_the_valence_band_top_percent": {"O 2p": 88, "the rest": 12}, "shares_within_0.3_eV_of_the_conduction_band_bottom_percent": {"Cl 3p": 1, "the rest": 99}, "shares_of_the_highest_filled_state_percent": {"O 2p": 89, "the rest": 11}, "shares_of_the_lowest_empty_state_percent": {"the rest": 100}}, "structure": {"cell": {"a": 13.091, "c": 16.623}, "sites": [["Cs", "36f", 0.0334, 0.1907, 0.4008], ["O", "6b", 0, 0, 0], ["Cl", "6a", 0, 0, 0.25], ["Cl", "18e", 0.3834, 0, 0.25]], "relaxed_in": "r²SCAN+rVV10", "starting_structure": "a measured one from the Crystallography Open Database"}, "ground_state": {"method": "r²SCAN+rVV10", "program": "our DFT code", "energy_above_hull_meV_per_atom": 7, "magnetic_order": "none"}, "notes_on_the_results": {"notes": ["The highest energy at which Cs 5p holds most of the states is −8.08 eV, and the next band begins 4.45 eV above that.", "The rest of the states lies in shells that aren't named, such as most elements' outer s, or in no orbital, as between the atoms. At the conduction-band bottom it is so large that the named shells are a poor description. Most metals' empty p shells aren't projected on, so their neighbours' counts and shares take in part of that weight."]}, "run_times": {"this_property": ["Our DFT code, r²SCAN+rVV10 single point with density of states (22 atoms, 3×3×3 k-mesh, 6×6×6 k-mesh for the density of states): 53 s on 16 vCPUs (AMD EPYC)."]}}